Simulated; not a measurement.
{"formula": "Na4Sr3P4", "space_group": "Immm", "property": "effective masses", "method": {"name": "r²SCAN without spin–orbit coupling or phonons, as the bare bands' conductivity masses, averaged over each edge's carriers at 300 K", "program": "The DFT code and BoltzTraP2 26.3.1"}, "notes": ["A carrier's mass is the harmonic mean over directions.", "The distance to the next band is the least at one k-point, among the states within 0.1 eV of the edge.", "Coordinates of k are in the reciprocal axes of the conventional cell."], "caution": "Some of these results are doubtful; see the notes after them.", "values": {"electron_mass_mₑ": 0.61, "electron_masses_by_direction_mₑ": {"along b": 0.27, "along a": 0.83, "along c": 16}, "electron_density_of_states_mass_mₑ": 1.5, "effective_density_of_conduction_states_at_300_K_per_cm3": 4.6e+19, "conduction_bottom_at": "near k = (0, 0.5, 0)", "distance_to_the_next_conduction_band_eV": 1.14, "hole_mass_mₑ": 0.6, "hole_masses_by_direction_mₑ": {"along b": 0.3, "along a": 0.81, "along c": 2.2}, "hole_density_of_states_mass_mₑ": 0.77, "effective_density_of_valence_states_at_300_K_per_cm3": 1.7e+19, "valence_top_at": "zone-boundary point k = (0, 0, 1)", "distance_to_the_next_valence_band_eV": 0.23}, "structure": {"cell": {"a": 4.661, "b": 7.434, "c": 15.253}, "sites": [["Na", "8l", 0, 0.2986, 0.3246], ["Sr", "2a", 0, 0, 0], ["Sr", "4j", 0.5, 0, 0.3759], ["P", "4h", 0, 0.1547, 0.5], ["P", "4i", 0, 0, 0.2074]], "relaxed_in": "r²SCAN", "starting_structure": "a calculated one from the Open Quantum Materials Database"}, "ground_state": {"method": "r²SCAN", "program": "dft", "energy_above_hull_meV_per_atom": 67, "magnetic_order": "none"}, "notes_on_the_results": {"notes": ["The gap of these bands, 0.47 eV, is well under HSE06's with spin–orbit coupling, 0.83, so a light band's mass is probably too light.", "The remaining notes are on the crystal's structure and ground state.", "In r²SCAN, a gap as narrow as this crystal's is often half the real one, or less."], "on_the_method": {"known_error": "These bands' gap is far from HSE06's, which our tests don't cover, and a light band's mass can then be off by a factor of two or more."}}, "run_times": {"this_property": ["r²SCAN single point with band energies, 2 runs (11 atoms, 96 k-points): 11 s (bands at 42 k-points) and 11 s (bands at 1 k-point) on 4 vCPUs (Intel Xeon).", "r²SCAN single point with band energies, 5 runs (11 atoms, 96 k-points): from 10 s (bands at 254 k-points) to 39 s (bands at 320 k-points) on 16 vCPUs (Intel Xeon), summing to 1.7 min.", "BoltzTraP2, band interpolation and Boltzmann transport (11 atoms, 4 bands, 682 irreducible k-points): 17 s on 4 vCPUs (AMD EPYC).", "Together these used 30 vCPU-minutes."]}}